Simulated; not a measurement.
{"formula": "CuInI3Br", "space_group": "P1", "property": "relaxed structure and formation energy", "method": {"name": "r²SCAN+rVV10", "program": "dft"}, "notes": ["A learned potential took the relaxation's first steps, and DFT finished it. No distortion of lower symmetry was looked for, except any that an order of spins or orbitals brings, so the crystal may be unstable against one.", "The values with spin–orbit coupling rest on a further run, with no atom moved. All the others leave it out.", "The hull is built from a list of measured and predicted phases of these elements, in the same method. Most of those were relaxed by a learned potential and then loosely by DFT, which in a few left the potential's cell as it was.", "In our tests the cohesive energies of 22 transition metals missed by 0.4 eV per atom on average, and a compound carries its elements' errors in proportion.", "A label such as I1 counts that element's sites, in the structure's order.", "The formation energy is relative to fcc Cu, fcc In, solid I₂ and solid Br₂.", "Our list of phases has no other structure of this formula, so none was compared.", "r²SCAN binds monovalent Cu in halides too weakly against divalent Cu and the metal, by 0.3 to 0.5 eV for each Cu atom in our tests against measurement. So it makes the real CuCl, CuBr and CuI unstable, and halides with less Cu too stable.", "r²SCAN+rVV10 puts Cu's and Ag's filled d levels too high, so such a compound's gap is typically 1 to 2 eV too narrow, and can close.", "With spin–orbit coupling a gap in r²SCAN+rVV10 is usually too narrow, so it needn't be nearer the real one than the gap without."], "values": {"formation_energy_eV_per_atom": -0.539, "energy_above_hull_meV_per_atom": 23, "cohesive_energy_eV_per_atom": 2.64, "band_gap_eV": 1.55, "gap_is_direct": true, "least_direct_gap_eV": 1.55, "density_g_per_cm3": 4.96, "volume_Å3_per_atom": 35.62, "magnetic_order": "none", "formation_energy_with_spin_orbit_eV_per_atom": -0.529, "band_gap_with_spin_orbit_eV": 1.43, "least_direct_gap_with_spin_orbit_eV": 1.43, "dimensions_of_bonding": 3, "is_polar": true, "nearest_neighbours_Å": {"Cu–Br": 2.47, "In–Br": 2.57, "Cu–I": 2.58}, "neighbours": {"Cu": "1 Br at 2.47 Å and 3 I (2 at 2.58 and 1 at 2.59 Å) [CuBrI₃ tetrahedron, angles 106 to 114°]", "In": "1 Br at 2.57 Å and 3 I at 2.74 Å [InBrI₃ tetrahedron]", "I1": "1 Cu at 2.58 Å and 1 In at 2.74 Å (Cu–I–In 106°)", "I2": "1 Cu at 2.58 Å and 1 In at 2.74 Å (Cu–I–In 106°)", "I3": "1 Cu at 2.59 Å and 1 In at 2.74 Å (Cu–I–In 106°)", "Br": "1 Cu at 2.47 Å and 1 In at 2.57 Å (Cu–Br–In 109°)"}, "lowest_mixture_of_other_formulas": [{"formula": "CuInI4", "space_group": "I-4", "share_of_atoms": 0.667, "formation_energy_eV_per_atom": -0.475, "structure_is_by_analogy": true}, {"formula": "InBr3", "space_group": "C2/m", "share_of_atoms": 0.222, "formation_energy_eV_per_atom": -1.007, "structure_is_from": "the Materials Project"}, {"formula": "Cu4I5", "space_group": "I-4", "share_of_atoms": 0.1, "formation_energy_eV_per_atom": -0.215, "structure_is_from": "OQMD"}, {"formula": "Cu", "share_of_atoms": 0.011}], "energy_above_that_mixture_meV_per_atom": 23}, "structure": {"cell": {"a": 5.999, "b": 6.06, "c": 7.201, "alpha": 114.47, "beta": 113.53, "gamma": 90.4}, "sites": [["Cu", "1a", 0, 0, 0], ["In", "1a", 0.2436, 0.7503, 0.5078], ["I", "1a", 0.3847, 0.3594, 0.2444], ["I", "1a", 0.6381, 0.1468, 0.7668], ["I", "1a", 0.8483, 0.8759, 0.2395], ["Br", "1a", 0.1189, 0.6381, 0.765]], "relaxed_in": "r²SCAN+rVV10", "before_relaxation": {"source": "a calculated one from the Open Quantum Materials Database", "space_group": "P1", "cell": {"a": 6.344, "b": 6.413, "c": 7.323, "alpha": 115.64, "beta": 114.27, "gamma": 90.15}, "sites": [["Cu", "1a", 0, 0, 0], ["In", "1a", 0.2451, 0.7482, 0.5045], ["I", "1a", 0.3649, 0.3557, 0.2362], ["I", "1a", 0.6361, 0.1278, 0.7712], ["I", "1a", 0.8651, 0.8686, 0.2339], ["Br", "1a", 0.126, 0.6557, 0.7666]]}}, "notes_on_the_results": {"notes": ["Through its 3 I and 1 Br, Cu shares corners with 4 In. Through its 3 I and 1 Br, In shares corners with 4 Cu.", "No moments survive from a start with parallel spins.", "The band gap is direct, at Γ."], "on_the_method": {"known_error": "On compounds with a large volume per atom in our tests, it missed measured formation enthalpies by 0.06 eV per atom and volumes by 1.7% on average. Its competing phases and elements may have used any of our builds. Put on one zero, their energies agreed within 0.13 meV per atom in nine of ten, but about one magnetic run in fifty ended in another state."}}, "run_times": {"relaxation_and_ground_state": ["The learned potential PET-MAD, first guess at the structure, which DFT may not use (6 atoms): 16 s on 4 vCPUs (AMD EPYC).", "r²SCAN+rVV10 single point, 2 runs (6 atoms): 16 s (36 k-points) and 37 s (48 k-points, spin-polarised) on 4 vCPUs (Intel Xeon).", "r²SCAN+rVV10 relaxation, 2 runs (6 atoms): 19 s (180 k-points, 2 steps) and 23 s (48 k-points, 8 steps) on 16 vCPUs (Intel Xeon).", "r²SCAN+rVV10 single point with band energies (6 atoms, 48 k-points, bands at 196 k-points): 14 s on 16 vCPUs (Intel Xeon).", "r²SCAN+rVV10 single point with band energies (6 atoms, 48 k-points, bands at 7 k-points): 18 s on 4 vCPUs (Intel Xeon).", "r²SCAN+rVV10+SOC single point with band energies, 2 runs (6 atoms, 36 k-points): 23 s (bands at 12 k-points) and 24 s (with a search for the band edges over many further k-points) on 16 vCPUs (Intel Xeon).", "Together these used 33 vCPU-minutes."]}}